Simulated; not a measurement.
{"formula": "BaPdSn2Ge", "space_group": "I4mm", "property": "plasma frequency and Fermi velocity", "method": {"name": "r²SCAN", "program": "The DFT code and BoltzTraP2 26.3.1", "known_error": "In our tests on 28 metals, its plasma frequencies missed the measured ones by 13% in the median and were mostly too high, most of all in the magnets Fe and FeSn, at 1.7 and 2.6 times the measured."}, "notes": ["BoltzTraP2 interpolated the bands from 990 irreducible k-points. The sums over the Fermi surface are at 300 K, without spin–orbit coupling. The plasma frequency is Drude's, unscreened. All electrons are taken to have one mean free path λ, which isn't calculated. Correlations that make electrons heavier are left out."], "values": {"plasma_frequency_eV": 4.12, "rms_fermi_velocity_1e5_m_per_s": 7.48, "resistivity_times_mean_free_path_1e-16_ohm_m2": 22.7, "lowest_plasma_frequency_eV": 3.59, "highest_plasma_frequency_eV": 4.36, "resistivity_times_mean_free_path_along_best_axis_1e-16_ohm_m2": 21.1, "resistivity_times_mean_free_path_along_worst_axis_1e-16_ohm_m2": 26.8}, "structure": {"cell": {"a": 4.791, "c": 11.015}, "sites": [["Ba", "2a", 0, 0, 0], ["Pd", "2a", 0, 0, 0.3596], ["Sn", "4b", 0, 0.5, 0.2452], ["Ge", "2a", 0, 0, 0.5878]], "relaxed_in": "r²SCAN", "starting_structure": "a calculated one from the Open Quantum Materials Database"}, "ground_state": {"method": "r²SCAN", "program": "dft", "energy_above_hull_meV_per_atom": 2, "magnetic_order": "none"}, "notes_on_the_results": {"notes": ["The plasma frequency is 4.36 eV in the ab plane and 3.59 along c, with a root mean square of 4.12. On their own k-mesh, these sums have 0.29 states per eV and atom at the Fermi level.", "The resistivity times λ is 21.1 × 10⁻¹⁶ Ω m² in the ab plane and 26.8 along c, with a harmonic mean of 22.7."]}, "run_times": {"this_property": ["r²SCAN single point with band energies, 5 runs (5 atoms, 400 k-points): from 16 s (bands at 66 k-points) to 40 s (bands at 320 k-points) on 4 vCPUs (AMD EPYC), summing to 2.6 min.", "r²SCAN single point with band energies, 2 runs (5 atoms, 400 k-points): 20 s (bands at 380 k-points) and 23 s (bands at 990 k-points) on 16 vCPUs (AMD EPYC).", "BoltzTraP2, band interpolation and Boltzmann transport, 4 runs (5 atoms, 4 bands): from 7 s (66 irreducible k-points) to 14 s (990 irreducible k-points) on 4 vCPUs (AMD EPYC), summing to 37 s.", "Together these used 24 vCPU-minutes."]}}